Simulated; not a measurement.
{"formula": "Fe0.25Al0.75BO3", "space_group": "R-3c", "property": "random alloy", "of": {"alloy": "Fe1-xAlxBO3", "x": 0.75}, "method": {"name": "r²SCAN+U (U = 2.5 eV on Fe) on a special quasirandom cell of 80 atoms, at 0 K and without the entropy of mixing; the gap is HSE06's without spin–orbit coupling, from that cell's highest filled level to its lowest empty one", "program": "The DFT code, and icet 4.0 for the arrangement", "known_error": "In our tests on 44 magnetic insulators of 3d metals, HSE06 missed the measured gap, mostly an edge of absorption, by 0.7 eV on average, and was usually too wide."}, "notes": ["The gap is that of one small arrangement, whose outermost levels may lie on a few atoms, so it can differ in a larger cell.", "In our tests two codes' mixing energies differed by up to 1.3 meV per atom, which here would be 0.03 eV in the interaction parameter.", "r²SCAN+U can choose the wrong magnetic order for an end member, or give one to a crystal that really has none.", "The cell holds only 4 Fe atoms, so it is a rough stand-in for a random alloy.", "The distances are means over each shared site's 6 nearest atoms.", "The formation energy is relative to fcc Al, Fe's fitted energy, α-rhombohedral B and O₂'s fitted energy."], "structure": {"cell": {"a": 4.507, "c": 13.969}, "sites": [[{"Fe": 0.25, "Al": 0.75}, "6b", 0, 0, 0], ["B", "6a", 0, 0, 0.25], ["O", "18e", 0.3054, 0, 0.25]], "relaxed_in": "r²SCAN+U", "starting_structure": "one between the relaxed FeBO3 and AlBO3, both begun in the structure of FeBO3, which is a measured one from the Crystallography Open Database"}, "values": {"band_gap_eV": 3.95, "mixing_energy_meV_per_atom": 7.9, "interaction_parameter_eV_per_shared_site": 0.212, "formation_energy_eV_per_atom": -2.825, "net_spin_moment_μB_per_atom": 0.0, "mean_sizes_of_spin_moments_in_atomic_spheres_μB": {"Fe": 4.04}, "density_g_per_cm3": 3.77, "volume_Å3_per_atom": 8.19, "volume_above_vegards_law_percent": 0.2, "mean_nearest_neighbour_distances_Å": {"Fe–O": 2.02, "Al–O": 1.93}}, "ground_state": {"method": "r²SCAN+U", "program": "dft", "energy_above_hull_meV_per_atom": 8}, "notes_on_the_results": {"notes": ["The cell's spins were started in the antiferromagnetic order that was found for FeBO3. No other start was tried, so a lower state may exist, and a real alloy's spins may be disordered. The mixing energy is taken from each end member's own lowest state, which for AlBO3 has no moments.", "The structure is the supercell's average, in FeBO3's symmetry, and the atoms lie up to 0.10 Å from its sites. A learned potential took the relaxation's first steps, and DFT finished it."]}, "run_times": {"this_property": ["r²SCAN+U single point, 12 runs: from 4 s (10 atoms, 100 k-points, light settings) to 13 s (20 atoms, 64 k-points, spin-polarised, light settings) on 4 vCPUs, summing to 1.7 min.", "r²SCAN+U relaxation, 2 runs (10 atoms, 100 k-points, spin-polarised): 8 s (6 steps) and 11 s (5 steps) on 4 vCPUs (Intel Xeon).", "r²SCAN+U single point with band energies, 2 runs (10 atoms, 448 k-points, spin-polarised): 5 s (bands at 58 k-points) and 7 s (bands at 139 k-points) on 16 vCPUs (AMD EPYC).", "The learned potential PET-MAD, first guess at the structure, which DFT may not use (10 atoms): 14 s on 4 vCPUs (Intel Xeon).", "r²SCAN single point, 2 runs (10 atoms): 5 s (100 k-points, spin-polarised) and 5 s (675 k-points) on 4 vCPUs (Intel Xeon).", "r²SCAN relaxation (10 atoms, 100 k-points, 5 steps): 6 s on 4 vCPUs (Intel Xeon).", "r²SCAN single point with band energies, 4 runs (10 atoms, 675 k-points): from 6 s (bands at 24 k-points) to 8 s (bands at 91 k-points) on 4 vCPUs (Intel Xeon), summing to 28 s.", "The learned potential PET-OMat, relaxations of the shaken end members, with the choice of their supercell (80 atoms): 27 s on 4 vCPUs (AMD EPYC).", "icet and the learned potential PET-OMat, search for a special quasirandom structure, and its relaxation to start DFT from (80 atoms): 31 s on 4 vCPUs (AMD EPYC).", "r²SCAN+U relaxation (80 atoms, 18 k-points, spin-polarised, 4 steps): 58 s on 16 vCPUs (AMD EPYC).", "r²SCAN+U single point (80 atoms, 4×4×4 k-mesh, spin-polarised): 2.0 min on 16 vCPUs (AMD EPYC).", "r²SCAN+U single point with band energies, 2 runs (80 atoms, 4×4×4 k-mesh, spin-polarised): 2.3 min (bands at 29 k-points) and 4.2 min (bands at 96 k-points) on 16 vCPUs (AMD EPYC).", "HSE06 single point with band energies (80 atoms, 18 k-points, bands at 1 k-point, spin-polarised): 2.4 min on 32 vCPUs (AMD EPYC).", "Together these used 4.1 vCPU-hours.", "Its runs, timed or not, include those on its pure end members."]}}